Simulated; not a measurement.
{"formula": "Sr2GaSnTe5", "space_group": "Cmc2_1", "property": "orbital make-up of the electronic states", "method": {"name": "r²SCAN+rVV10, with Löwdin's projections of the states", "program": "our DFT code", "known_error": "In our tests on 61 crystals, our DFT code and VASP agreed within 0.05 eV on a centre and 1 point on a share nine times in ten, but another choice of orbitals often changes a share by 10 to 60% of itself, and typically moves a centre by 0.1 eV, or by 0.3 for an early metal's d and 0.7 for a metal's p."}, "notes": ["Our DFT code projects the states on free atoms' orbitals, made orthogonal by Löwdin's method, and our own script averages over energy, so counts and shares are approximate.", "A shell's centre is the mean energy of the middle 80% of its filled states, over all its element's atoms, and its marks are the means around their 10% and 90% points. Its count includes its share of the bonds, so a formally empty shell has one too.", "Energies are from the Fermi level, and states are counted down to −17 eV. A shell may have gaps between its marks, so its centre is a mean and needn't be a level. Weight in a distant band can pull a mark far out, and the centre too.", "Densities of states are of both spins, and are converged to about 5%, except beside narrow peaks and in dips. Those at the Fermi level are averaged over about 0.1 eV, so beside a steep edge they take in its tail.", "The rest of the states lies in shells that aren't named, such as most elements' outer s, or in no orbital, as between the atoms. Most metals' empty p shells aren't projected on, so their neighbours' counts and shares take in part of that weight.", "The empty d shell of Sr is projected on for the shares, and not for the counts.", "The d shell of Sr is wide enough to take in part of the neighbours' states, so its weight at the Fermi level can be too high.", "These states are calculated without spin–orbit coupling, which would split Sn 5p and Te 5p."], "values": {"filled_shells": {"Ga 4s": {"electrons_per_atom": 1.2, "centre_eV": -7.03, "lower_mark_eV": -11.8, "upper_mark_eV": -4.0}, "Ga 4p": {"electrons_per_atom": 1.9, "centre_eV": null, "lower_mark_eV": null, "upper_mark_eV": -1.5}, "Sn 5s": {"electrons_per_atom": 1.7, "centre_eV": -6.44, "lower_mark_eV": -10.5, "upper_mark_eV": -0.7}, "Sn 5p": {"electrons_per_atom": 2.1, "centre_eV": null, "lower_mark_eV": null, "upper_mark_eV": -1.6}, "Te 5s": {"electrons_per_atom": 1.8, "centre_eV": -10.87, "lower_mark_eV": -11.7, "upper_mark_eV": -7.9}, "Te 5p": {"electrons_per_atom": 4.7, "centre_eV": -2.22, "lower_mark_eV": -4.6, "upper_mark_eV": -0.9}}, "states_at_the_fermi_level_per_eV_per_atom": 0.36, "mean_states_per_eV_per_atom_in_ranges_from_the_fermi_level": {"−1.5 to 0 eV": 0.63, "−0.3 to 0 eV": 0.28, "0 to 0.3 eV": 0.25, "0 to 1.5 eV": 0.093}, "shares_at_the_fermi_level_percent": {"Te 5p": 60, "Sn 5s": 19, "Sr 4d": 6, "Sn 5p": 5, "Ga 4p": 3, "Ga 4s": 2, "Te 5s": 1, "the rest": 4}, "states_at_the_fermi_level_per_eV_per_atom_of_its_element": {"Sr 4d": 0.1, "Ga 4s": 0.078, "Ga 4p": 0.084, "Sn 5s": 0.63, "Sn 5p": 0.15, "Te 5s": 0.009, "Te 5p": 0.39}}, "structure": {"cell": {"a": 4.325, "b": 20.32, "c": 13.414}, "sites": [["Sr", "4a", 0, 0.1103, 0], ["Sr", "4a", 0, 0.1216, 0.3711], ["Ga", "4a", 0, 0.4349, 0.236], ["Sn", "4a", 0, 0.219, 0.6528], ["Te", "4a", 0, 0.0462, 0.6235], ["Te", "4a", 0, 0.278, 0.9974], ["Te", "4a", 0, 0.3131, 0.3129], ["Te", "4a", 0, 0.359, 0.6822], ["Te", "4a", 0, 0.499, 0.4028]], "relaxed_in": "r²SCAN+rVV10", "starting_structure": "a calculated one from the Alexandria database"}, "ground_state": {"method": "r²SCAN+rVV10", "program": "our DFT code", "energy_above_hull_meV_per_atom": 38, "magnetic_order": "none"}, "notes_on_the_results": {"notes": ["Part of Ga 4p lies far down, among the s bands, which pull its lower mark down to −11.1 eV, and can pull its centre too, which comes out at −4.94 eV, so neither is given as a value.", "Part of Sn 5p lies far down, among the s bands, which pull its lower mark down to −11.0 eV, and can pull its centre too, which comes out at −4.03 eV, so neither is given as a value.", "Within 1.5 eV of the Fermi level the density of states, per eV and atom and averaged over about 0.1 eV, is highest (1.17) at −1.45 eV. Unaveraged, it is under 0.002, as in a gap or a very light band, from about +0.67 to +0.92 eV."]}, "run_times": {"this_property": ["Our DFT code, r²SCAN+rVV10 single point with density of states, 2 runs (18 atoms, 243 k-points, 1,280-point k-mesh for the density of states): 4.6 to 11 min each on 16 vCPUs.", "Of these, the runs added for the analysis of the shells (methods run: r²SCAN+rVV10) used 3.0 vCPU-hours.", "Of these, the runs added for the analysis of the Fermi level (methods run: r²SCAN+rVV10) used 73 vCPU-minutes.", "A calculation may also rest on runs that weren't added for it."]}}